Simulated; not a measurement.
{"material": "amorphous SiO₂/largely crystalline HfO₂ with an oxide layer of 50% B and 50% Ca, at 10.9×10¹⁴ cations/cm²", "family": "thinner and thicker dipole layers between amorphous silica and largely crystalline hafnia", "design": {"dopant": "B", "codopant": "Ca", "share": 50, "cations": 12}, "added_cations_1e14_per_cm2": {"B": 5.44, "Ca": 5.44}, "method": "Learned potentials made this structure. NEP89 quenched the two films, and PET-MAD relaxed them, and then, with every mass set to 25 u, melted the middle of the stack at 5000 K, held it at 3200 K for 4.5 ps, cooled it to 1400 K in 9 ps and then to 100 K, and relaxed it. r²SCAN at 500 eV (PAW, Γ point, dipole correction) then relaxed it for up to 12 steps, towards 0.12 eV/Å. Atoms tagged 0 stayed where the potentials put them, and those tagged 2 moved as one body. The undoped stacks' and crystalline oxides' values were calculated beforehand in the DFT code, with the same PAW files. A threshold shift is the vacuum step of a blank, which is the same stack with a layer of HfO₂, less this stack's. The blank's layer has as many cations as this one. What HSE06 adds to the blank is taken from a blank with eight. No cell was tested for whether bonds still join the silica to the hafnia.", "check_against_measurements": "At this dose the method failed its check. With La, Al and Y, mean shifts from the blank were 0.37 V off, where predicting no shift gives 0.29, though the three came out in the measured order. From the stack with no layer, which wasn't the check's zero, they were 0.20 V off. The measured values were interpolated or scaled from other doses, and the other elements and quantities are unchecked at this one. No measured shift was compared for B. No measured shift was compared for Ca.", "limits": "There is no silicon channel, gate metal or fixed charge, and the layer was put at the interface by hand. The potentials have no explicit long-range electrostatics. PET-MAD's energies favour large dipoles more than r²SCAN's do, so it probably exaggerates differences between layers. The slab's free faces can set its gap. The melt's height is fixed by an assumed volume for each oxide, which the added thickness mostly repeats.", "note": "This is one small glass. Its step scatters from glass to glass by 0.6 to 1.2 V, depending on the layer, so only the mean of many is a prediction. A state's shares are as the DFT code divides it among the atoms, and another division would give other shares.", "zero_of_the_shifts": "The blank only adds HfO₂ to HfO₂, which should shift nothing, yet its vacuum step lies 0.41 ± 0.05 V from that of the stack with no layer, for an unknown cause. So the zero of these shifts is unsure by about that much, and those from the blank were mostly more negative than the measured ones.", "threshold_shift_of_all_cells_V": {"mean": -0.853, "standard_error": 0.074, "cells": 128, "mean_from_the_stack_with_no_layer": -0.443}, "r2SCAN": {"vacuum_step_hafnia_less_silica_eV": -1.643, "slab_gap_eV": 4.085, "highest_filled_state_shares": {"O": 0.94, "Si": 0.0, "Hf": 0.02, "B": 0.02, "Ca": 0.01}, "lowest_empty_state_shares": {"O": 0.4, "Si": 0.0, "Hf": 0.6, "B": 0.0, "Ca": 0.0}, "threshold_shift_V": -0.167, "largest_force_left_eV_per_angstrom": 0.151, "dopants": {"B": {"effective_coordination_number": 3.11, "oxygen_bond_angstrom": 1.392, "share_of_its_oxygens_on_Si": 0.42, "share_of_its_oxygens_on_Hf": 0.42}, "Ca": {"effective_coordination_number": 4.17, "oxygen_bond_angstrom": 2.337, "share_of_its_oxygens_on_Si": 0.48, "share_of_its_oxygens_on_Hf": 0.52}}, "Si_O_Si_bridges": 40, "oxygens_on_one_Si": 16, "O_O_bonds": 0}, "structure_from_the_learned_potentials": {"cell_angstrom": [10.5, 10.5, 30.0], "elements": "O Si Si Si O O O Si O O O Si Si O Si O Si Si Si O Si O O Si O O O Si Si O O O O O Si O O Si O O Si O O O O Si O O Si O O O O Si O Si O O O Si Si O O Si O O O O O O O O Hf O O Hf O O O O Hf O O Hf Hf O Hf O O O Hf O Hf O O O O O Hf O Hf O O O Hf O O Hf O O Hf Hf O O Hf O O O O Hf Hf O O O O Hf O Hf O O Hf O O O Hf O O O Hf O Hf O O Hf B B Ca O O O Ca O O O B Ca B B O Ca Ca O O O O O O Ca O O B", "tags": "111000111110010001101110010110011100010110000011001010110000011100100001212122111212211222111112212121112212111121222211221111222212112222221121111111111111111111111111111", "positions_angstrom": [[3.88, 4.008, 10.004], [3.836, 3.993, 11.61], [6.323, 7.462, 9.337], [1.159, 3.825, 6.149], [6.919, 7.622, 6.164], [6.469, 1.469, 6.386], [10.336, 4.2, 10.092], [9.503, 3.533, 11.292], [4.411, 0.695, 13.799], [3.805, 8.541, 14.118], [8.401, 9.795, 15.966], [8.874, 3.632, 6.474], [10.361, 4.846, 8.649], [6.296, 0.833, 16.874], [3.841, 4.795, 5.952], [1.033, 4.197, 7.735], [7.846, 0.888, 7.063], [8.202, 1.098, 10.207], [4.07, 9.395, 10.266], [4.77, 3.497, 5.553], [5.973, 6.224, 12.063], [9.81, 0.86, 10.155], [5.556, 7.637, 12.784], [8.081, 8.376, 7.048], [1.217, 0.791, 8.385], [0.532, 0.529, 16.724], [1.856, 8.238, 7.566], [6.821, 9.934, 16.313], [0.478, 10.476, 9.565], [8.982, 2.022, 6.767], [10.392, 9.069, 9.018], [4.688, 5.278, 12.08], [5.446, 8.59, 10.073], [9.626, 9.583, 13.452], [2.26, 1.358, 7.283], [3.602, 4.779, 7.552], [3.718, 9.927, 8.776], [4.354, 9.943, 14.807], [2.317, 4.683, 5.36], [8.228, 2.725, 10.694], [1.426, 2.799, 12.919], [7.567, 8.204, 8.607], [1.594, 2.268, 6.134], [10.159, 4.002, 5.522], [4.715, 6.122, 5.631], [6.066, 3.047, 6.436], [0.004, 2.594, 12.134], [7.425, 0.258, 11.283], [0.318, 7.854, 8.042], [0.245, 6.421, 8.815], [1.456, 10.055, 10.779], [8.157, 9.908, 6.507], [2.281, 1.449, 12.579], [4.162, 3.597, 8.494], [8.933, 7.177, 12.694], [10.266, 8.128, 13.24], [7.372, 3.883, 5.912], [3.384, 2.216, 8.095], [7.768, 0.681, 8.649], [3.17, 9.232, 7.399], [5.41, 7.195, 6.641], [2.34, 4.019, 12.253], [6.655, 6.468, 10.599], [3.869, 1.211, 12.387], [5.585, 6.609, 8.156], [2.811, 0.039, 6.506], [4.254, 0.16, 11.238], [9.612, 7.793, 6.921], [8.996, 4.578, 7.797], [4.389, 8.449, 6.709], [5.712, 3.369, 8.008], [7.171, 5.583, 12.97], [4.42, 10.464, 24.211], [2.691, 7.138, 18.88], [5.892, 10.465, 22.826], [6.074, 2.342, 18.174], [3.127, 8.721, 24.584], [8.412, 6.963, 22.632], [8.231, 7.374, 18.804], [7.375, 8.583, 21.042], [0.544, 3.237, 20.105], [8.415, 3.464, 22.633], [0.281, 8.126, 17.406], [4.42, 3.464, 24.214], [7.004, 5.217, 23.118], [9.576, 2.0, 20.637], [1.48, 5.552, 18.359], [5.887, 6.965, 22.824], [0.321, 1.714, 24.634], [0.32, 8.716, 24.637], [8.864, 7.938, 16.901], [9.865, 8.804, 20.734], [7.954, 3.464, 20.545], [7.117, 1.692, 21.034], [1.873, 4.782, 20.924], [3.166, 10.465, 22.626], [5.568, 8.713, 24.639], [2.191, 8.74, 20.991], [9.672, 3.464, 24.215], [0.288, 6.736, 19.624], [1.753, 5.219, 23.112], [2.137, 1.904, 20.946], [8.482, 6.317, 15.97], [4.362, 1.682, 19.415], [1.757, 1.716, 23.111], [0.636, 6.968, 22.821], [1.663, 5.77, 16.494], [7.007, 1.714, 23.119], [2.284, 10.186, 18.851], [9.556, 4.723, 20.631], [6.482, 8.527, 19.258], [9.042, 6.85, 20.585], [5.892, 3.465, 22.827], [7.077, 5.39, 20.955], [1.756, 8.717, 23.11], [0.641, 10.466, 22.821], [0.318, 5.216, 24.637], [5.565, 5.216, 24.64], [10.266, 4.262, 18.199], [3.613, 3.542, 20.464], [9.67, 6.965, 24.214], [8.418, 10.458, 22.634], [5.759, 3.945, 19.684], [10.038, 10.393, 18.85], [5.494, 3.515, 16.875], [8.663, 0.076, 20.503], [3.164, 3.467, 22.63], [9.674, 10.462, 24.213], [8.378, 5.217, 24.588], [8.381, 1.717, 24.589], [0.838, 8.718, 19.302], [3.124, 5.221, 24.583], [7.28, 10.372, 19.139], [2.555, 3.841, 18.783], [7.005, 8.715, 23.117], [3.16, 6.974, 22.628], [0.639, 3.467, 22.822], [3.128, 1.718, 24.583], [4.417, 6.967, 24.212], [5.568, 1.714, 24.64], [3.331, 0.12, 20.392], [4.675, 9.034, 20.174], [8.378, 8.714, 24.59], [3.729, 7.237, 20.533], [4.754, 7.508, 13.975], [9.202, 3.551, 17.58], [10.472, 5.013, 15.24], [4.575, 2.638, 12.096], [3.464, 10.159, 16.09], [3.0, 8.336, 10.927], [2.066, 7.933, 15.885], [9.146, 3.286, 16.278], [9.272, 4.797, 12.352], [5.556, 6.603, 19.486], [1.752, 8.807, 11.281], [2.608, 1.453, 17.213], [0.211, 0.789, 18.014], [8.495, 5.878, 12.644], [1.011, 2.958, 14.449], [6.453, 5.253, 15.757], [7.428, 9.34, 12.848], [0.72, 1.939, 18.545], [4.911, 6.549, 14.847], [8.099, 3.16, 18.46], [5.993, 9.652, 14.913], [6.615, 8.567, 17.193], [0.333, 7.384, 14.538], [9.898, 1.101, 14.984], [4.516, 5.326, 21.036], [0.924, 8.083, 12.066], [5.756, 5.355, 20.229]]}, "structure_after_r2SCAN": {"cell_angstrom": [10.5, 10.5, 30.0], "elements": "O Si Si Si O O O Si O O O Si Si O Si O Si Si Si O Si O O Si O O O Si Si O O O O O Si O O Si O O Si O O O O Si O O Si O O O O Si O Si O O O Si Si O O Si O O O O O O O O Hf O O Hf O O O O Hf O O Hf Hf O Hf O O O Hf O Hf O O O O O Hf O Hf O O O Hf O O Hf O O Hf Hf O O Hf O O O O Hf Hf O O O O Hf O Hf O O Hf O O O Hf O O O Hf O Hf O O Hf B B Ca O O O Ca O O O B Ca B B O Ca Ca O O O O O O Ca O O B", "tags": "111000111110010001101110010110011100010110000011001010110000011100100001212122111212211222111112212121112212111121222211221111222212112222221121111111111111111111111111111", "positions_angstrom": [[3.963, 3.957, 10.029], [4.105, 3.899, 11.631], [6.371, 7.406, 9.326], [1.159, 3.825, 6.149], [6.919, 7.622, 6.164], [6.469, 1.469, 6.386], [10.378, 4.241, 10.104], [9.785, 3.405, 11.338], [5.002, 0.457, 13.644], [4.268, 8.385, 14.076], [8.92, 9.456, 16.059], [8.874, 3.632, 6.474], [10.361, 4.846, 8.649], [6.822, 0.454, 16.906], [3.841, 4.795, 5.952], [1.033, 4.197, 7.735], [7.846, 0.888, 7.063], [8.236, 1.109, 10.203], [4.151, 9.368, 10.231], [4.77, 3.497, 5.553], [6.318, 6.045, 12.005], [9.821, 0.81, 10.141], [6.006, 7.415, 12.839], [8.081, 8.376, 7.048], [1.217, 0.791, 8.385], [1.172, 0.168, 16.672], [1.856, 8.238, 7.566], [7.321, 9.546, 16.325], [0.508, 10.452, 9.574], [8.982, 2.022, 6.767], [10.392, 9.069, 9.018], [4.979, 5.179, 12.061], [5.481, 8.489, 10.096], [9.668, 9.534, 13.359], [2.26, 1.358, 7.283], [3.602, 4.779, 7.552], [3.718, 9.927, 8.776], [4.889, 9.772, 14.736], [2.317, 4.683, 5.36], [8.415, 2.688, 10.826], [1.739, 2.597, 12.872], [7.567, 8.204, 8.607], [1.594, 2.268, 6.134], [10.159, 4.002, 5.522], [4.715, 6.122, 5.631], [6.066, 3.047, 6.436], [0.444, 2.432, 11.895], [7.397, 0.281, 11.231], [0.318, 7.854, 8.042], [0.245, 6.421, 8.815], [1.429, 10.008, 10.83], [8.157, 9.908, 6.507], [2.692, 1.283, 12.702], [4.162, 3.597, 8.494], [9.297, 6.954, 12.828], [10.408, 8.121, 13.353], [7.372, 3.883, 5.912], [3.384, 2.216, 8.095], [7.768, 0.681, 8.649], [3.17, 9.232, 7.399], [5.41, 7.195, 6.641], [2.653, 3.878, 12.358], [6.843, 6.398, 10.508], [4.266, 1.111, 12.374], [5.585, 6.609, 8.156], [2.811, 0.039, 6.506], [4.446, 0.154, 11.116], [9.612, 7.793, 6.921], [8.996, 4.578, 7.797], [4.389, 8.449, 6.709], [5.712, 3.369, 8.008], [7.555, 5.319, 12.733], [5.223, 10.064, 24.154], [3.443, 6.695, 18.772], [6.696, 10.065, 22.769], [6.756, 2.038, 18.123], [3.931, 8.321, 24.526], [9.216, 6.563, 22.575], [9.006, 7.089, 18.682], [8.136, 8.16, 20.978], [1.279, 2.886, 20.073], [9.219, 3.064, 22.576], [1.069, 7.702, 17.42], [5.224, 3.064, 24.157], [7.808, 4.817, 23.061], [10.333, 1.613, 20.597], [2.107, 5.232, 18.168], [6.691, 6.565, 22.767], [1.124, 1.314, 24.577], [1.124, 8.315, 24.58], [9.707, 7.631, 16.671], [10.628, 8.414, 20.708], [8.687, 3.064, 20.518], [7.884, 1.266, 20.974], [2.641, 4.389, 20.917], [3.97, 10.065, 22.568], [6.371, 8.313, 24.582], [2.97, 8.327, 20.924], [10.475, 3.064, 24.157], [1.031, 6.345, 19.582], [2.557, 4.819, 23.055], [2.897, 1.521, 20.887], [9.0, 5.961, 16.015], [5.064, 1.336, 19.348], [2.561, 1.316, 23.054], [1.44, 6.567, 22.764], [2.157, 5.467, 16.284], [7.811, 1.314, 23.062], [3.022, 9.828, 18.821], [10.293, 4.319, 20.536], [7.244, 8.146, 19.182], [9.763, 6.495, 20.486], [6.695, 3.065, 22.77], [7.827, 5.021, 20.883], [2.56, 8.317, 23.053], [1.444, 10.066, 22.764], [1.122, 4.816, 24.58], [6.369, 4.816, 24.583], [10.915, 3.915, 18.055], [4.328, 3.191, 20.4], [10.473, 6.565, 24.157], [9.222, 10.058, 22.576], [6.503, 3.53, 19.694], [10.798, 10.009, 18.828], [6.17, 3.322, 16.942], [9.421, -0.308, 20.439], [3.968, 3.067, 22.573], [10.478, 10.062, 24.156], [9.182, 4.817, 24.53], [9.184, 1.317, 24.532], [1.583, 8.345, 19.282], [3.928, 4.82, 24.526], [8.054, 9.948, 19.049], [3.196, 3.519, 18.719], [7.809, 8.315, 23.06], [3.964, 6.574, 22.571], [1.443, 3.067, 22.764], [3.932, 1.317, 24.526], [5.22, 6.566, 24.155], [6.372, 1.314, 24.583], [4.104, -0.264, 20.332], [5.427, 8.625, 20.096], [9.182, 8.314, 24.533], [4.464, 6.836, 20.428], [5.203, 7.324, 14.018], [9.851, 3.124, 17.566], [10.798, 4.522, 15.291], [4.903, 2.562, 12.068], [4.027, 10.023, 16.019], [3.08, 8.373, 10.962], [2.62, 7.68, 15.746], [9.738, 2.744, 16.298], [9.719, 4.564, 12.558], [6.322, 6.142, 19.306], [1.853, 8.825, 11.381], [3.285, 1.192, 17.274], [0.904, 0.428, 17.966], [8.882, 5.649, 12.701], [1.202, 2.674, 14.361], [6.729, 5.528, 16.452], [7.548, 9.299, 12.694], [1.394, 1.594, 18.489], [5.295, 6.419, 14.953], [8.797, 2.756, 18.467], [6.509, 9.403, 14.883], [7.016, 8.146, 17.12], [0.42, 7.672, 14.831], [10.315, 0.814, 15.078], [5.275, 4.969, 20.966], [1.184, 8.1, 12.321], [6.51, 4.96, 20.163]]}, "run_times": ["melt and quench of 2 cells with the learned potential PET-MAD, 64 runs (171 atoms): 2,069 to 6,524 s each on 4 vCPUs (AMD EPYC, Intel Xeon).", "r²SCAN relaxation, 128 runs (171 atoms): 123 to 849 s each on 16 vCPUs (AMD EPYC, Intel Xeon).", "HSE06 single point, 4 runs (171 atoms): 473 to 707 s each on 16 vCPUs (AMD EPYC)."]}